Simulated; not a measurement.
{"formula": "Gd(IO3)3", "space_group": "P2_1/c", "property": "band gap", "method": {"name": "HSE06, without phonons or spin–orbit coupling, but for the values that name the coupling", "program": "dft", "known_error": "In our tests on crystals other than halides to which it gave 4 to 6 eV, HSE06 missed 14 measured band gaps by 0.4 eV on average, nearly always too narrow, and 28 edges of absorption by as much, either way."}, "notes": ["The least direct gap is taken within one spin.", "HSE06's band edges were sought on its k-mesh, at points where the ground state's bands lie at or near their edges, and where its own levels pointed to a narrower gap. So a place that symmetry doesn't fix is usually taken from those bands, and is only rough.", "That is with the moments along c, and is only an estimate, since a magnet's band edges may be other states in the two methods.", "Coordinates of k are in the reciprocal axes of the conventional cell.", "The remaining notes are on the crystal's structure and ground state.", "r²SCAN can choose the wrong magnetic order, or give one to a crystal that really has none."], "caution": "The crystal's structure or ground state is in some doubt; see the notes after the results.", "structure": {"cell": {"a": 7.159, "b": 8.58, "c": 13.452, "beta": 99.55}, "sites": [["Gd", "4e", 0.1724, 0.2432, 0.1447], ["I", "4e", 0.167, 0.7058, 0.1114], ["I", "4e", 0.2684, 0.0225, 0.89], ["I", "4e", 0.3293, 0.5437, 0.8573], ["O", "4e", 0.0218, 0.5251, 0.3879], ["O", "4e", 0.0298, 0.1684, 0.4884], ["O", "4e", 0.1495, 0.6932, 0.8243], ["O", "4e", 0.1548, 0.5269, 0.182], ["O", "4e", 0.2291, 0.2093, 0.825], ["O", "4e", 0.3215, 0.08, 0.0204], ["O", "4e", 0.3387, 0.0297, 0.2318], ["O", "4e", 0.3637, 0.6641, 0.047], ["O", "4e", 0.4711, 0.1717, 0.6363]], "relaxed_in": "r²SCAN", "starting_structure": "a measured one from the Crystallography Open Database"}, "values": {"band_gap_eV": 4.91, "gap_type": "indirect", "valence_top_at": "zone-boundary point k = (0.5, 0, 0)", "conduction_bottom_at": "near k = (0.36, 0.4, −0.22)", "least_direct_gap_eV": 4.97, "least_direct_gap_at": "zone-boundary point k = (0.5, 0, 0)", "band_gap_with_spin_orbit_eV": 4.86}, "ground_state": {"method": "r²SCAN", "program": "dft", "energy_above_hull_meV_per_atom": 5, "band_gap_eV": 3.97, "band_gap_with_spin_orbit_eV": 3.91, "magnetic_order": "ferromagnetic", "kind_of_order_is_decided_in_this_method": false}, "notes_on_the_results": {"notes": ["Both edges belong to the majority spin.", "The gap with spin–orbit coupling is HSE06's, less the 0.05 eV that the coupling takes from the gap in r²SCAN on this structure.", "The remaining notes are on the crystal's structure and ground state.", "The crystal lies 5 meV per atom above another structure of this formula, one from the Materials Project in space group P2_1/c too but with its atoms arranged differently.", "The magnetic order is undecided, since the lowest states are too close to rank with confidence."]}, "run_times": {"this_property": ["HSE06 single point with band energies (52 atoms, 6 k-points, bands at 8 k-points, spin-polarised): 2.0 min on 32 vCPUs (AMD EPYC)."]}}